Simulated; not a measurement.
{"formula": "BaCoSb2", "space_group": "Cmcm", "property": "Bader charges", "method": {"name": "r²SCAN+rVV10, with Bader's analysis of the density", "program": "our DFT code", "known_error": "In our tests on over 100 crystals, our DFT code's and VASP's mean charges of an element differed by 0.01 e in the median, and by about 0.3 e at most, in perchlorates, where our DFT code's match a calculation with all the electrons."}, "notes": ["Sites are numbered by element in the order of the structure's list, and are given only where an element's atoms differ by 0.05 e or more.", "A Bader charge is not an oxidation state: in a salt it's usually smaller, and in an alloy it also counts how the atoms share the space.", "Our own script averages the atoms' charges, and gives any maximum of the density on a bond between two like atoms of a non-metal or metalloid to those atoms.", "Electrons between the atoms, as in an electride, count as an atom's unless the density has a maximum there.", "The values leave out spin–orbit coupling.", "The remaining notes are on the crystal's structure and ground state.", "r²SCAN puts the magnetic metals Cr, Fe and Co too low in energy beside many of their compounds, so one that has been made can seem unstable, most of all where that element is among its competing phases.", "r²SCAN+rVV10 can give a metal moments that are too large, or that the real one lacks, and can choose the wrong order."], "caution": "The crystal's structure or ground state is in some doubt; see the notes after the results.", "structure": {"cell": {"a": 4.806, "b": 18.06, "c": 4.795}, "sites": [["Ba", "4c", 0, 0.1057, 0.25], ["Co", "4c", 0, 0.3113, 0.25], ["Sb", "4c", 0, 0.4494, 0.25], ["Sb", "4c", 0, 0.7498, 0.25]], "relaxed_in": "r²SCAN+rVV10", "starting_structure": "a calculated one from the Open Quantum Materials Database"}, "values": {"mean_charges_e": {"Ba": 1.24, "Co": -0.17, "Sb": -0.53}, "charges_of_unlike_sites_e": {"Sb1": -0.69, "Sb2": -0.38}, "mean_basin_volumes_Å3": {"Ba": 26.4, "Co": 15.9, "Sb": 30.9}}, "ground_state": {"method": "r²SCAN+rVV10", "program": "our DFT code", "energy_above_hull_meV_per_atom": 110, "magnetic_order": "antiferromagnetic"}, "notes_on_the_results": {"notes": ["The remaining notes are on the crystal's structure and ground state.", "In its magnetic order, a distortion strains the crystal by up to 0.5% and shifts atoms by up to 0.02 Å, which is averaged out in the structure that is given."]}, "run_times": {"this_property": ["Our DFT code, r²SCAN+rVV10 single point with Bader charges (16 atoms, 240 k-points, spin-polarised): 2.7 min on 16 vCPUs (AMD EPYC)."]}}